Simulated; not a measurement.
{"formula": "GaTe", "space_group": "P6_3/mmc", "property": "quasiparticle band gap", "method": {"name": "G₀W₀ from r²SCAN, without phonons or spin–orbit coupling, but for the values that name the coupling", "program": "dft", "known_error": "In our tests on 16 semiconductors with heavy atoms, none an oxide, G₀W₀ from r²SCAN missed the measured band gap by 0.2 eV on average without spin–orbit coupling, and by 0.13 with it."}, "notes": ["For the gap with spin–orbit coupling, each band edge is moved as the coupling moves it in r²SCAN.", "The DFT code gives the quasiparticle levels, and our own scripts extrapolate them in plane waves and k-points and interpolate them onto a denser mesh of k-points."], "structure": {"cell": {"a": 4.068, "c": 16.987}, "sites": [["Ga", "4f", "1/3", "2/3", 0.1786], ["Te", "4f", "1/3", "2/3", 0.6044]], "relaxed_in": "r²SCAN+rVV10", "starting_structure": "a calculated one from the Materials Project"}, "values": {"band_gap_eV": 1.16, "gap_type": "indirect", "valence_top_at": "Γ", "conduction_bottom_at": "M", "least_direct_gap_eV": 1.73, "least_direct_gap_at": "Γ", "numerical_error_eV": 0.05, "quasiparticle_weight_at_valence_top": 0.78, "quasiparticle_weight_at_conduction_bottom": 0.79, "gap_between_the_same_states_in_r²SCAN_eV": 0.54, "gap_between_the_same_states_with_bare_exchange_eV": 5.1, "band_gap_with_spin_orbit_eV": 1.06, "least_direct_gap_with_spin_orbit_eV": 1.64}, "measured": ["Measured on GaTe (P63/mmc): smallest direct gap 1.45 eV (film, optical transmission)."], "ground_state": {"method": "r²SCAN+rVV10", "program": "dft", "energy_above_hull_meV_per_atom": 0, "band_gap_eV": 0.5, "band_gap_with_spin_orbit_eV": 0.41, "magnetic_order": "none"}, "notes_on_the_results": {"notes": ["G₀W₀ starts from r²SCAN without rVV10, whose gap on this structure is 0.54 eV.", "On 72 k-points, with the screening and the empty bands cut off at 100 eV, G₀W₀'s gap is an unconverged 1.11 eV. Extrapolating the mesh, from 25 and 72 points, changes that by +0.01 eV. Extrapolating the basis, by runs with harder PAW files and cutoffs of up to 260 eV on a coarser mesh, and by a remainder that is fitted to higher cutoffs in small cells, changes it by +0.04 eV. The numerical error is about ±0.05 eV, mostly from the basis."]}, "run_times": {"this_property": ["G₀W₀@r²SCAN quasiparticle energies with their ground state, 4 runs (8 atoms): from 16 s (4 k-points, 611 bands, 100 eV screening cutoff) to 3.9 min (25 k-points, 611 bands, 100 eV screening cutoff) on 4 vCPUs, summing to 8.2 min.", "G₀W₀@r²SCAN quasiparticle energies with their ground state, 2 runs (8 atoms): 5.4 min (4 k-points, 2,392 bands, 260 eV screening cutoff) and 5.5 min (72 k-points, 611 bands, 100 eV screening cutoff) on 16 vCPUs.", "r²SCAN+rVV10 single point with band energies (8 atoms, 128 k-points, bands at 14 k-points): 22 s on 4 vCPUs (Intel Xeon).", "r²SCAN single point, 2 runs (8 atoms): 4 s (72 k-points) and 5 s (243 k-points) on 4 vCPUs (AMD EPYC).", "r²SCAN single point with band energies, 3 runs (8 atoms, 128 k-points): from 6 s (bands at 10 k-points) to 14 s (bands at 79 k-points) on 4 vCPUs (AMD EPYC), summing to 27 s.", "r²SCAN+SOC single point with band energies (8 atoms, 98 k-points, with a search for the band edges): 1.9 min on 16 vCPUs (Intel Xeon).", "Together these used 4.0 vCPU-hours."]}}